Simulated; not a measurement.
{"formula": "C13H9CoNO5", "space_group": "C2/c", "property": "lattice thermal conductivity", "of": {"temperature_K": 300}, "method": {"name": "the phonons' Boltzmann equation with three-phonon, four-phonon and isotope scattering but none by spins, and wave-like tunnelling between branches, on forces from r²SCAN+rVV10", "program": "The DFT code, phono3py 4.13 and FourPhonon 1.3, with our own scripts for the force constants", "known_error": "In our tests near 300 K, some in PBEsol, crystals that were too anharmonic for this method or had imaginary modes came out at 0.3 to 4 times the measured value."}, "notes": ["The forces are those of the ferromagnetic state that was calculated, at 0 K. Heat that the spins carry is left out, and so is their scattering of phonons. That scattering would lower the lattice's part, above all where the spins are disordered. In our test at 300 K, MnF₂, MnO and MnTe, and NiO and Fe₂O₃ with a U, came out at 0.7 to 1.4 times their measured conductivities, but Cr₂O₃ at 3.4 times.", "An element's sites are numbered in the order in which the structure lists them.", "Wavevectors q are in the reciprocal axes of the conventional cell.", "The remaining notes are on the crystal's structure and ground state.", "Without a U, the gap in r²SCAN+rVV10 of a compound with moments on an open d shell can be several times too narrow.", "r²SCAN+rVV10 can choose the wrong magnetic order, or give one to a crystal that really has none."], "caution": "Some of these results are doubtful; see the notes after them.", "structure": {"cell": {"a": 19.941, "b": 9.177, "c": 6.992, "beta": 106.45}, "sites": [["N", "4e", 0, 0.2593, 0.25], ["H", "4e", 0, 0.6755, 0.25], ["H", "8f", 0.1125, 0.464, 0.8439], ["H", "8f", 0.1068, 0.2604, 0.3365], ["H", "8f", 0.1851, 0.1355, 0.2142], ["H", "8f", 0.1929, 0.2741, 0.638], ["Co", "4a", 0, 0, 0], ["C", "4e", 0, 0.5576, 0.25], ["C", "8f", 0.0617, 0.3304, 0.3003], ["C", "8f", 0.0625, 0.4805, 0.302], ["C", "8f", 0.1073, 0.1513, 0.8332], ["C", "8f", 0.1814, 0.2014, 0.918], ["C", "8f", 0.2137, 0.1875, 0.1224], ["C", "8f", 0.2183, 0.2637, 0.7963], ["O", "4e", 0, 0.1143, 0.25], ["O", "8f", 0.071, 0.143, 0.954], ["O", "8f", 0.0865, 0.1249, 0.6488]], "relaxed_in": "r²SCAN+rVV10", "starting_structure": "a measured one from the Crystallography Open Database"}, "values": {"conductivity_W_per_m_K": null}, "ground_state": {"method": "r²SCAN+rVV10", "program": "dft", "energy_above_hull_meV_per_atom": 252, "magnetic_order": "ferromagnetic", "kind_of_order_is_decided_in_this_method": false}, "notes_on_the_results": {"notes": ["The conductivity isn't settled, since the calculation gives its phonons a mean width of 17.7% of their frequencies, counting none as over 100%, which is too wide for the method, whose limit is 8%. That width may be the method's error, since the crystal has stiff bonds, with phonons up to 3267 cm⁻¹, and where such bonds swing, as in a molecular ion, this method can overstate four-phonon scattering. Without four-phonon scattering, whose calculated rates are unsure once they are so high, the mean width would be 3.1%. The fitted force constants give no imaginary phonon.", "The solution itself came to 1.59 W/(m K), as a mean over directions. That and the figures below may be far off, and count as no values. In our tests, crystals that were too anharmonic mostly came out at 0.4 to 0.9 times their measured conductivities, but CuI at 4 times. The force constants were fitted to the forces in 70 randomly displaced supercells, with Born charges found by perturbation theory with PBEsol+U, on the crystal as relaxed in that, with a U of 3.32 eV on Co.", "By direction, the solution came to 2.35 W/(m K) along a, 1.23 along b and 1.03 along c, and its principal values are 1.03, 1.23 and 2.50. The lowest lies 2° from c.", "The heat capacity is 1.58 MJ/(m³ K). In displacements as large as classical thermal motion's, the cubic forces are 12% of the harmonic ones. The strongest bonds set that figure, which says little of a loosely held atom. Over all the modes, most of which carry little heat, the phonons' widths are on average 17.7% of their frequencies, and would be 3.1% without four-phonon scattering. Four-phonon collisions make 33% of the scattering of those that carry the heat.", "Half of the heat is carried by phonons below 74 cm⁻¹, and nine tenths below 283, in a spectrum that reaches 3267 and whose widest gap runs from 1640 to 3166. Half is carried by free paths of over 1.4 nm, in modes that hold 2.4% of the heat capacity. Half is carried by phonons that are faster than 2.0 km/s, and half by those that live longer than 0.69 ps. These medians follow whichever modes still carry the heat, so more scattering can raise them. Those figures are of the mean over directions. In the worst one, half of the heat is carried by modes that hold 1.3% of the heat capacity, and the carriers' velocities have a median component that way of 1.3 km/s, and their lifetimes a median of 0.68 ps. In the best, those are 0.96%, 2.0 km/s and 0.78 ps.", "By frequency, in steps of 50 cm⁻¹ from zero, the shares of the heat are 41, 15, 10, 9, 9, 8, 3 and 3%, with 4% above 400. By branch, counted from the lowest at each wavevector, the first 6 carry 15, 17, 5, 7, 2 and 1%, and the other 168 together 52%.", "These are the 8 modes with the largest shares of the heat on this mesh of 90 wavevectors, each with its number of equivalent wavevectors, its frequency, speed and lifetime, and their joint share: branch 2 at q = (1/3, 0, 0), ×2, 14 cm⁻¹, 2.5 km/s, 16 ps, 5.1%; branch 1 at q = (1/3, 0, −1/5), ×2, 14 cm⁻¹, 3.8 km/s, 3.0 ps, 4.5%; branch 4 at q = (1/3, 0, 0), ×2, 44 cm⁻¹, 6.0 km/s, 2.3 ps, 4.3%; branch 2 at q = (2/3, 0, −1/5), ×2, 42 cm⁻¹, 3.5 km/s, 2.9 ps, 2.8%; branch 2 at q = (1/3, 0, −1/5), ×2, 18 cm⁻¹, 1.9 km/s, 6.6 ps, 2.5%; branch 2 at q = (0, 0, 1/5), ×2, 28 cm⁻¹, 3.6 km/s, 1.7 ps, 2.3%; branch 1 at q = (1/3, 0, 0), ×2, 10 cm⁻¹, 2.0 km/s, 9.6 ps, 2.1%; branch 1 at q = (2/3, 0, −1/5), ×2, 24 cm⁻¹, 2.0 km/s, 5.4 ps, 1.7%. The modes nearest Γ also stand for the longer waves that the mesh misses, so their shares, and those of the lowest frequencies, depend on the mesh. The four-phonon rates are sampled at random, so the lifetime and share of a mode that is scattered mostly that way can be far off.", "It would be 22% higher without four-phonon scattering, the same with one isotope of each element, and the same by relaxation times, which treat every collision as resisting the flow. Tunnelling between modes gives 83% of it, or 1.3 W/(m K), which is left out of the shares of the heat above. In grains of 100 nm, whose walls scatter every phonon, it is 1.57 W/(m K), or 99% as much. That includes 1.3 W/(m K) of tunnelling, which was calculated again with the walls' scattering added to the modes' widths. Of the heat in those grains, tunnelling aside, half is carried below 83 cm⁻¹ and nine tenths below 292, and the lowest three branches carry 36%. With tunnelling, the conductivity within such a grain is 2.33 W/(m K) along a, 1.23 along b and 1.02 along c. Tunnelling isn't calculated again for the mean values without four-phonon scattering and with one isotope of each element, but is held at 1.3 W/(m K).", "By the fitted force constants, the lowest optical mode at Γ is 35 cm⁻¹, moving the atoms mostly along c, with 78% of its kinetic energy on C (33% on C3 and 30% on C1) and 10% on H; and the lowest mode of the waves that double the cell, at q = (1/2, 1/2, 0), is 21 cm⁻¹, moving the atoms mostly along c, with 41% of its kinetic energy on C, 31% on O (13% on O3 and 13% on O2) and 22% on Co. Under 40 cm⁻¹ the fit can be off by tens of cm⁻¹, and can hide a weak instability. A mode can be low because its atoms are heavy, so these shares needn't show which atom is held most loosely.", "At 300 K its phonons are strongly damped. Heat then also shifts their frequencies, which is left out, and can change the value by a third or more. The widths and the four-phonon share may be too high, and the conductivity too low, since the crystal has stiff bonds, with phonons up to 3267 cm⁻¹, and where such bonds swing, as in a molecular ion, this method can overstate four-phonon scattering. Hydrogen's zero-point motion is large, and its effect on the force constants is left out. In our test, r²SCAN gave LiH 1.5 times its measured conductivity, and NaH 3 times a pressed pellet's.", "In its harmonic spectrum, by frozen waves, a mode at Γ or on the zone's boundary is too soft, beside the calculation's noise, to be sure of its frequency or that it's real.", "The remaining notes are on the crystal's structure and ground state.", "The crystal's relaxation moved far from the starting structure.", "The magnetic order is undecided, since the lowest states are too close to rank with confidence."]}, "run_times": {"this_property": ["Drawing of randomly displaced supercells: 8 s on 4 vCPUs (AMD EPYC).", "r²SCAN+rVV10 single point, 74 runs (spin-polarised): from 37 s (174 atoms, 4 k-points) to 13 min (290 atoms, 12 k-points) on 16 vCPUs, summing to 3.1 h.", "PBEsol+U single point, 3 runs (58 atoms, spin-polarised): from 7 s (16 k-points) to 27 s (60 k-points) on 16 vCPUs (AMD EPYC), summing to 42 s.", "PBEsol+U search for the lowest filling of the orbitals (58 atoms, 9 k-points, spin-polarised, light settings): 2.8 min on 4 vCPUs (AMD EPYC).", "PBEsol+U relaxation, 2 runs (58 atoms, 16 k-points, spin-polarised): 12 s (2 steps) and 32 s (14 steps) on 16 vCPUs (AMD EPYC).", "PBEsol+U single point with band energies, 2 runs (58 atoms, 60 k-points, spin-polarised): 36 s (bands at 48 k-points) and 38 s (bands at 16 k-points) on 16 vCPUs.", "PBEsol+U DFPT permittivity and Born charges with their ground state (58 atoms, 24 k-points, further k-points of its own for the field's response, spin-polarised): 3.7 min on 16 vCPUs (AMD EPYC).", "phono3py and FourPhonon, phonon Boltzmann transport with three-phonon scattering and randomly sampled four-phonon processes, after a fit of force constants to given forces (58 atoms, 90 three-phonon q-points): 27 min on 32 vCPUs (AMD EPYC).", "Together these used 66 vCPU-hours."]}}